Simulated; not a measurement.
{"formula": "Sc2VRu3", "space_group": "Cmmm", "property": "Mössbauer parameters", "of": {"nucleus": "99Ru"}, "method": {"name": "r²SCAN", "program": "dft", "known_error": "In our tests its isomer shifts missed 11 measured ones by 0.06 mm/s on average, of a range of 1.9."}, "notes": ["The parameters are for atoms at rest. Velocities are for the γ ray of 89.4 keV. The coupling is eQVzz, for the excited level's tabulated quadrupole moment Q of +231 mb (Stone, IAEA, INDC(NDS)-0833, 2021). A site's number counts its element's sites in the structure's order.", "The isomer shift is against Ru metal, from the density at the nucleus by a straight line that is fitted to the measured shifts of 11 sites. Four of those are complex ions, which we calculated in salts of our own choice. We haven't compared this nucleus's calculated couplings with measured ones."], "structure": {"cell": {"a": 4.402, "b": 13.188, "c": 6.304}, "sites": [["Sc", "2a", 0, 0, 0], ["Sc", "2d", 0, 0, 0.5], ["Sc", "4i", 0, 0.3338, 0], ["V", "4j", 0, 0.3327, 0.5], ["Ru", "4l", 0, 0.5, 0.2636], ["Ru", "8n", 0, 0.1723, 0.2697]], "relaxed_in": "r²SCAN", "starting_structure": "a calculated one from the Alexandria database"}, "values": {"sites": {"Ru1": {"isomer_shift_mm_per_s": -0.05, "quadrupole_coupling_mm_per_s": 0.15, "Vzz_1e21_V_per_m2": 1.92, "asymmetry": 0.09, "Vzz_axis": "along a"}, "Ru2": {"isomer_shift_mm_per_s": -0.03, "quadrupole_coupling_mm_per_s": -0.12, "Vzz_1e21_V_per_m2": -1.49, "asymmetry": 0.75, "Vzz_axis": "along a"}}, "mean_isomer_shift_mm_per_s": -0.04}, "ground_state": {"method": "r²SCAN", "program": "dft", "energy_above_hull_meV_per_atom": 0, "magnetic_order": "none"}, "notes_on_the_results": {"notes": ["At Ru1, a coarser mesh of k-points changes the quadrupole coupling by 0.01 mm/s.", "At Ru2, a coarser mesh of k-points changes the quadrupole coupling by 0.01 mm/s.", "By Löwdin's projections, Ru1's d orbitals hold 7.52 electrons, and dxy + dx²−y² − (dxz + dyz)/2 − dz² is −0.08, with z along the axis of Vzz; Ru2's d orbitals hold 7.47 electrons, and dxy + dx²−y² − (dxz + dyz)/2 − dz² is +0.05, with z along the axis of Vzz. These counts move charge from anions to cations, so they compare only between sites with like neighbours, and to about 0.03 electron. A positive imbalance makes Vzz more positive, but uneven p orbitals, which aren't counted, often outweigh it."]}, "run_times": {"this_property": ["r²SCAN single point with electric field gradients (12 atoms, 1,050 k-points): 20 s on 16 vCPUs (AMD EPYC).", "r²SCAN single point with electric field gradients (12 atoms, 480 k-points): 39 s on 4 vCPUs (AMD EPYC).", "r²SCAN single point (12 atoms, 480 k-points): 53 s on 4 vCPUs (AMD EPYC).", "Together these used 11 vCPU-minutes."]}}